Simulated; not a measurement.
{"formula": "Ba2Zn3Ga4Ge", "space_group": "P-4m2", "property": "plasma frequency and Fermi velocity", "method": {"name": "r²SCAN", "program": "The DFT code and BoltzTraP2 26.3.1", "known_error": "In our tests on 28 metals, its plasma frequencies missed the measured ones by 13% in the median and were mostly too high, most of all in the magnets Fe and FeSn, at 1.7 and 2.6 times the measured."}, "notes": ["BoltzTraP2 interpolated the bands from 4125 irreducible k-points. The sums over the Fermi surface are at 300 K, without spin–orbit coupling. The plasma frequency is Drude's, unscreened. All electrons are taken to have one mean free path λ, which isn't calculated. Correlations that make electrons heavier are left out."], "structure": {"cell": {"a": 4.483, "c": 10.946}, "sites": [["Ba", "2g", 0, 0.5, 0.2469], ["Zn", "1a", 0, 0, 0], ["Zn", "2g", 0, 0.5, 0.6278], ["Ga", "1c", 0.5, 0.5, 0.5], ["Ga", "1d", 0, 0, 0.5], ["Ga", "2g", 0, 0.5, 0.8689], ["Ge", "1b", 0.5, 0.5, 0]], "relaxed_in": "r²SCAN", "starting_structure": "a calculated one from the Alexandria database"}, "values": {"plasma_frequency_eV": 4.11, "rms_fermi_velocity_1e5_m_per_s": 6.32, "resistivity_times_mean_free_path_1e-16_ohm_m2": 20.0, "lowest_plasma_frequency_eV": 2.35, "highest_plasma_frequency_eV": 4.75, "resistivity_times_mean_free_path_along_best_axis_1e-16_ohm_m2": 15.2, "resistivity_times_mean_free_path_along_worst_axis_1e-16_ohm_m2": 53.3}, "ground_state": {"method": "r²SCAN", "program": "dft", "energy_above_hull_meV_per_atom": 63, "magnetic_order": "none"}, "notes_on_the_results": {"notes": ["The plasma frequency is 4.75 eV in the ab plane and 2.35 along c, with a root mean square of 4.11. On their own k-mesh, these sums have 0.36 states per eV and atom at the Fermi level.", "The resistivity times λ is 15.2 × 10⁻¹⁶ Ω m² in the ab plane and 53.3 along c, with a harmonic mean of 20.0."]}, "run_times": {"this_property": ["r²SCAN single point with band energies (10 atoms, 196 k-points, bands at 50 k-points): 26 s on 4 vCPUs (AMD EPYC).", "r²SCAN single point with band energies, 11 runs (10 atoms, 196 k-points): from 11 s (bands at 105 k-points) to 78 s (bands at 2,063 k-points) on 16 vCPUs, summing to 7.0 min.", "BoltzTraP2, band interpolation and Boltzmann transport, 5 runs (10 atoms, 5 bands): from 3 s (50 irreducible k-points) to 21 s (1,536 irreducible k-points) on 4 vCPUs (AMD EPYC), summing to 38 s.", "BoltzTraP2, band interpolation and Boltzmann transport (10 atoms, 5 bands, 4,125 irreducible k-points): 1.7 min on 32 vCPUs (AMD EPYC).", "Together these used 2.8 vCPU-hours."]}}